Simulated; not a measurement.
{"subject": "Segregation of O as an interstitial to the coincidence interface of Si-terminated CoSi2(111) with bcc Ta(110)", "series": ["Guests as interstitials at the coincidence interface of Si-terminated CoSi2(111) with bcc Ta(110), in which the guest changes", "O as an interstitial at the interfaces of CoSi2 (fluorite), in which the other material or the faces that meet changes"], "method": "Plane-wave PAW r²SCAN, at a cutoff of 540 eV, with no spin–orbit coupling, zero-point energy or entropy. The periodic cell has 184 sites and one guest for every 1.22 nm² of the interface, 9.9 Å from its images. Its size is fixed, and its second interface, whose atoms are held, is 12.5 Å away across the CoSi2. The learned potential PET-MAD proposed forms at the interface from 66 starts. r²SCAN relaxed 6 of those forms, mostly the likeliest to be lowest. The perfect crystal, in a cell of 96 sites, was searched likewise. Throughout, the perfect crystal included, the guest is an added atom. It may prefer another sort of site, which isn't compared here. A guest beside a vacancy wasn't tried, and a large one may lie lower there. Nor was it tried on the sites of the Ta or inside that, where it may lie lower. Relaxations ran to 0.015 eV/Å, looser than the program's default, on 4 k-points with a Gaussian smearing of 0.25 eV. Each energy is a single point on 23 k-points, at a smearing of 0.15 eV, with a search for lower electronic states, extrapolated to no smearing. In those the program solves a few k-points and interpolates to the rest, which isn't its default, and the search's trials take a coarser mesh. The other cells' meshes are about as dense. The other methods are such single points on r²SCAN's lowest structures, scaled to their own volume of CoSi2: PBEsol (510 eV, lengths × 0.9993) and RPBE (510 eV, lengths × 1.0144). Neighbours are an element's atoms up to 1.25 times as far as its nearest. A segregation energy is a form's energy less that of the guest's lowest form in the perfect crystal, so a negative one means that the interface binds it. Whether the guest would dissolve or precipitate isn't tested.", "known_errors": "In our tests on 6 cases at interfaces, twice the area moved the lowest segregation energy by 0.04 eV on average (8% of the mean size, and at most 0.11 eV), and the change in the work of separation by 0.07 eV on average (8% of the mean size, and at most 0.18 eV). Harder searches on other potentials found a form over 0.05 eV lower, in the bulk or at the interface, in none of 20 random cases, and on the faces in 4 of 20. None of those tests had a compound wire or SiO2. An added guest in a conducting compound has many forms. ", "lab_check": "Too few measurements could be compared to pass or fail our segregation energies at interfaces. Against the only one, a loosely measured enthalpy at Al's interface with Al₂O₃, r²SCAN bound the guest too weakly, by 57% of the measured size.", "clean_interface": {"method": "r²SCAN", "surface_cells_of_wire_and_partner": [5, 8], "angle_between_their_shortest_lattice_vectors_deg": 24.7, "wire_strain_percent": 0, "partner_principal_strains_percent": [0.5, -1.5], "wire_thickness_A": 12.5, "partner_thickness_A": 9.2, "wire_atoms_in_a_full_layer": 30, "wire_atoms_added_at_the_interface": 0, "wires_outer_layers": [{"atoms": 30, "spacing_from_the_partners_first_layer_A": 2.74}], "pairs_across_the_interface": {"Co-Ta": {"shortest_A": 2.75, "within_3.55_A": {"pairs_per_nm2": 21.3, "mean_A": 3.1}}, "Si-Ta": {"shortest_A": 2.46, "within_3.37_A": {"pairs_per_nm2": 26.2, "mean_A": 2.78}}}, "a_layer_of_the_wire": "It has 3 planes, over which its values are means. The outermost plane is 2.08 Å from the partner's first layer.", "work_of_separation_J_m2": 3.91, "work_of_parting_one_layer_within_the_wire_J_m2": 3.05, "found_by": "learned potentials' searches over translations and the number of the wire's formula units, with the lowest forms relaxed in r²SCAN. The orientation and termination were chosen, and the interface was kept sharp."}, "in_the_perfect_crystal": [{"form": "interstitial", "r²SCAN": {"nearest_site_of_the_clean_cell_A": 1.33, "guest_to_neighbours_A": {"Si": [1.65, 1.65], "Co": [1.98, 1.98]}, "guest_Voronoi_volume_A3": 10.4, "largest_move_of_the_host_A": 0.32, "guest_Bader_charge_e": -1.7}}], "at_the_interface": [{"form": "interstitial, 1.3 Å from the plane, towards the Ta", "such_places_per_nm2": 1.63, "r²SCAN": {"nearest_site_of_the_clean_cell_A": 1.6, "guest_to_neighbours_A": {"Ta": [2.0, 2.04, 2.11, 2.21, 2.24]}, "guest_Voronoi_volume_A3": 11.3, "largest_move_of_the_host_A": 0.41, "guest_Bader_charge_e": -1.38, "segregation_energy_eV": -2.86}}, {"form": "interstitial, 1.3 Å from the plane, towards the Ta", "such_places_per_nm2": 1.63, "r²SCAN": {"nearest_site_of_the_clean_cell_A": 1.56, "guest_to_neighbours_A": {"Ta": [1.99, 2.03, 2.11, 2.23, 2.27]}, "guest_Voronoi_volume_A3": 11.3, "largest_move_of_the_host_A": 0.44, "guest_Bader_charge_e": -1.38, "segregation_energy_eV": -2.78}}, {"form": "interstitial, 1.3 Å from the plane, towards the Ta", "such_places_per_nm2": 1.63, "r²SCAN": {"nearest_site_of_the_clean_cell_A": 1.63, "guest_to_neighbours_A": {"Ta": [2.01, 2.01, 2.06, 2.26, 2.3]}, "guest_Voronoi_volume_A3": 11.2, "largest_move_of_the_host_A": 0.38, "guest_Bader_charge_e": -1.38, "segregation_energy_eV": -2.49}}, {"form": "interstitial, 1.4 Å from the plane, towards the Ta", "such_places_per_nm2": 1.63, "r²SCAN": {"nearest_site_of_the_clean_cell_A": 1.64, "guest_to_neighbours_A": {"Ta": [2.01, 2.02, 2.05, 2.25, 2.28]}, "guest_Voronoi_volume_A3": 11.1, "largest_move_of_the_host_A": 0.38, "guest_Bader_charge_e": -1.38, "segregation_energy_eV": -2.47}}, {"form": "interstitial, 1.3 Å from the plane, towards the Ta", "such_places_per_nm2": 1.63, "r²SCAN": {"nearest_site_of_the_clean_cell_A": 1.6, "guest_to_neighbours_A": {"Ta": [1.97, 2.01, 2.09, 2.2, 2.41], "Si": [2.71]}, "guest_Voronoi_volume_A3": 11.1, "largest_move_of_the_host_A": 0.39, "guest_Bader_charge_e": -1.38, "segregation_energy_eV": -2.28}}, {"form": "interstitial, 1.3 Å from the plane, towards the Ta", "such_places_per_nm2": 1.63, "r²SCAN": {"nearest_site_of_the_clean_cell_A": 1.59, "guest_to_neighbours_A": {"Ta": [1.97, 2.0, 2.08, 2.21, 2.39], "Si": [2.71]}, "guest_Voronoi_volume_A3": 11.0, "largest_move_of_the_host_A": 0.4, "guest_Bader_charge_e": -1.38, "segregation_energy_eV": -2.21}}], "lowest_form": {"segregation_energy_eV": {"r²SCAN": -2.86, "PBEsol": -2.86, "RPBE": -2.59}, "agreement": "The methods agree on the sign. In r²SCAN, PBEsol and RPBE the interface binds the guest. They span 0.27 eV, or 9% of the largest."}, "cohesion": {"method": "The cell is parted between its two materials by 13 Å of vacuum, with a dipole correction, and relaxed. The change in the work of separation is the guest's energy on the faces less that in its lowest form at the interface (Rice and Wang's measure), so a positive one strengthens it and a negative one embrittles it. This is ideal brittle parting, with no plasticity, and it matters only as far as the guest gathers there. r²SCAN relaxed 2 of the potential's forms on the faces. The two materials stay joined at the cell's second interface.", "lab_check": "This sort missed its lab check, of the sign of a guest's effect on adhesion. With the guest in the lowest form that counted on either face, r²SCAN (in some cases r²SCAN+rVV10) had the right sign in 12 of 13 cases where it lowers a measured adhesion, and in 6 of 11 where it raises one (3 of 11 before we found values on oxides' faces unsound, and stopped counting them). With the guest kept on the wire's face those were 9 of 13 and 9 of 11. Most of the measurements are loose, and a bare face can be far more reactive than a real one.", "with_the_guest_on_the_face_of_the_wire": {"form": "added, 1.1 Å beyond the outermost plane of the face of CoSi2", "r²SCAN": {"guest_to_neighbours_A": {"Si": [1.61], "Co": [1.93]}, "largest_move_of_the_host_A": 0.2, "guest_Bader_charge_e": -1.38, "change_in_work_function_eV": 0.16, "segregation_energy_eV": -1.57}, "change_in_work_of_separation_eV_per_guest": {"r²SCAN": 1.29, "PBEsol": 1.24, "RPBE": 0.9}, "at_this_coverage": {"r²SCAN": {"J_m2": 0.17, "percent_of_the_clean_work": 4.3}}, "agreement": "The methods agree on the sign. In r²SCAN, PBEsol and RPBE it raises the work of this parting, which isn't the easiest. They span 0.39 eV, or 30% of the largest."}, "with_the_guest_on_the_face_of_the_other_material": {"form": "added, 1.1 Å beyond the outermost plane of the face of Ta", "r²SCAN": {"guest_to_neighbours_A": {"Ta": [2.03, 2.03, 2.07]}, "largest_move_of_the_host_A": 0.24, "guest_Bader_charge_e": -1.27, "change_in_work_function_eV": -0.1, "segregation_energy_eV": -4.37}, "change_in_work_of_separation_eV_per_guest": {"r²SCAN": -1.51, "PBEsol": -1.33, "RPBE": -1.6}, "at_this_coverage": {"r²SCAN": {"J_m2": -0.2, "percent_of_the_clean_work": -5.1}}, "agreement": "The methods agree on the sign. In r²SCAN, PBEsol and RPBE it lowers the work of separation of the interface. They span 0.27 eV, or 17% of the largest."}, "notes_on_the_results": {"doubts": ["The clean CoSi2 parts more easily within itself, so this isn't where the joint would break, and its own atoms may also gain by staying on the other face."]}}, "structure": {"about": "The lowest form at the interface, relaxed in r²SCAN, in Å, from the guest outwards. The interface is normal to z.", "cell": [[-7.517, 6.51, 0.0], [-11.276, -6.51, 0.0], [-0.964, 0.366, 21.66]], "atoms": "O 0.00 0.00 0.00; Ta -1.74 -0.95 -0.23; Ta 1.79 0.95 -0.21; Ta 0.04 0.01 2.11; Ta -0.96 1.98 -0.25; Ta 1.18 -1.89 -0.20; Si 0.96 1.06 -2.55; Si -0.70 -2.26 -2.24; Co 1.08 -1.15 -3.00; Si -2.57 1.06 -2.21; Ta -2.59 1.21 2.13; Ta 0.31 2.85 2.14; Ta -0.22 -2.86 2.16; Ta 2.65 -1.22 2.15; Si -0.88 -0.22 -3.78; Co -0.87 1.96 -3.27; Ta -2.82 -1.64 2.20; Ta 2.92 1.65 2.15; Ta 1.65 3.68 -0.28; Co -2.81 -1.23 -2.68; Ta -1.63 -3.74 -0.24; Ta 4.10 -0.51 -0.22; Ta -4.12 0.41 -0.31; Si 2.87 -2.17 -2.26; Co 2.94 2.10 -2.77; Si -0.82 3.89 -2.31; Ta -1.37 -0.81 4.46; Ta 1.47 0.82 4.46; Si 3.00 -0.09 -3.71; Ta 0.97 -4.73 -0.16; Ta -3.64 3.17 -0.25; Ta -4.20 -2.54 -0.13; Ta -0.89 4.91 -0.09; Ta 4.31 2.53 -0.31; Ta -1.14 2.01 4.44; Si 1.08 3.19 -3.76; Ta 1.22 -2.02 4.47; Ta -2.31 4.03 2.15; Si 1.08 -3.38 -3.69; Co -0.79 -4.45 -2.76; Si 4.87 0.95 -2.26; Si 1.09 -1.19 -5.28; Si -2.78 3.15 -3.72; Si -2.69 -3.31 -3.68; Co -4.60 2.06 -2.71; Co 4.90 -1.24 -2.74; Si 3.06 4.35 -2.26; Ta -5.38 -0.39 2.13; Ta -3.03 -4.51 2.17; Si -0.75 2.04 -5.45; Ta 3.12 4.50 2.11; Ta 5.47 0.37 2.16; Si -4.98 -2.04 -2.40; Si -4.55 -0.07 -3.80; Ta -3.95 0.41 4.47; Si -2.67 -1.21 -5.20; Ta -1.61 -3.68 4.48; Ta 1.71 3.67 4.46; Ta 4.03 -0.43 4.46; Co 0.93 5.35 -2.63; Ta -5.12 2.47 2.15; Ta 0.54 5.69 2.19; Co -0.81 -0.15 -6.08; Si 2.98 2.06 -5.23; Si -2.79 -5.36 -2.25; Ta -4.19 -2.45 4.46; Ta 4.29 2.45 4.45; Ta -0.90 4.86 4.48; Ta -3.72 3.24 4.49; Co 3.01 -0.10 -5.97; Ta -6.68 -1.13 -0.31; Ta 0.08 -0.01 6.81; Ta -5.62 -3.27 2.14; Si -0.78 -4.46 -5.16; Si 4.77 3.13 -3.85; Co 1.14 3.17 -6.03; Si -6.44 0.76 -2.40; Co 1.09 -3.39 -5.96; Ta 6.84 1.16 -0.22; Si 1.12 0.95 -6.81; Si 4.86 -1.21 -5.17; Si -4.55 2.05 -5.19; Si -0.78 -2.32 -6.80; Co -2.69 3.13 -5.97; Ta 0.30 2.77 6.71; Ta -0.24 -2.80 6.73; Co -2.64 -3.37 -5.94; Ta -2.60 1.28 6.84; Si -2.64 0.98 -6.88; Si 1.05 5.30 -5.15; Ta 2.66 -1.30 6.86; Ta -2.76 -1.60 6.81; Co -4.46 -0.10 -6.06; Co 6.63 2.23 -2.81; Ta 2.87 1.65 6.81; Co -6.66 -1.12 -3.45; Si 6.69 -0.07 -3.66; Si 2.96 -2.27 -6.72; Si -0.80 4.24 -6.74; Ta -6.54 1.64 4.47; Ta -6.79 -1.22 4.44; Ta -7.95 0.82 2.15; Ta 6.86 1.21 4.48; Ta -2.24 4.10 6.87; Co 4.87 3.09 -6.12; Si -0.77 -0.13 -8.37; Si 4.87 0.93 -6.81; Si -6.29 -1.26 -5.56; Si -4.47 -2.33 -6.85; Ta -5.34 -0.48 6.71; Si 2.99 4.19 -6.87; Ta 5.40 0.46 6.73; Si 6.72 2.08 -5.20; Ta 3.04 4.53 6.84; Ta -2.98 -4.56 6.86; Si 3.01 -0.09 -8.29; Ta 0.40 5.64 6.90; Si 1.13 3.10 -8.32; Si -1.57 0.03 8.82; Co 6.74 -0.11 -5.93; Si 1.08 -3.36 -8.26; Ta -5.23 2.38 6.90; Si -2.63 -5.55 -6.68; Si 2.06 0.21 8.85; Si -2.65 3.14 -8.26; Co 1.13 0.95 -9.14; Ta -9.30 -0.06 -0.23; Si -2.62 -3.35 -8.27; Si -8.58 -0.03 -3.62; Si -6.42 0.97 -6.75; Ta -5.56 -3.26 6.81; Co -0.76 -2.30 -9.13; Si -4.50 -0.16 -8.34; Co 0.28 -1.02 9.42; Si 0.57 -3.26 9.01; Co -1.56 2.34 9.24; Co -2.65 1.00 -9.24; Si 0.24 3.72 8.97; Co 3.00 -2.24 -9.00; Co 2.07 2.38 9.34; Co -0.81 4.18 -9.03; Si 1.14 -1.24 -9.87; Si -3.58 -3.05 8.85; Co -3.57 -0.88 9.34; Co -8.27 -0.19 -5.83; Si -3.65 3.36 8.83; Si -0.71 2.04 -9.91; Co 4.07 -0.87 9.29; Si 4.88 3.12 -8.40; Si 4.06 3.29 8.82; Co -1.57 -4.13 9.29; Si 0.23 1.26 10.24; Si -2.62 -1.23 -9.93; Ta -9.36 -0.01 4.51; Co 4.88 0.95 -9.14; Co -4.50 -2.31 -9.15; Ta -7.87 0.84 6.87; Si -5.40 0.46 8.97; Si 3.01 2.03 -9.92; Co 2.99 4.26 -9.22; Si -1.65 -2.01 10.26; Si 6.72 -0.10 -8.24; Si -4.63 2.09 -9.53; Si 2.18 -1.91 10.40; Si -3.32 1.22 10.21; Co -2.61 -5.50 -8.97; Si -0.73 -4.47 -9.86; Si 6.21 -0.01 9.01; Si 1.03 5.35 -9.52; Si 4.91 -1.22 -9.86; Si 3.99 1.24 10.26; Co -6.46 0.91 -9.03; Co 5.92 2.23 9.42; Si 2.32 4.48 10.21; Si -1.67 4.50 10.37; Co 0.42 5.61 10.01; Co -5.22 2.36 10.01; Si -8.29 -0.13 -8.18; Co -7.19 -0.92 9.24; Si -5.41 -1.99 10.24; Si -6.34 -1.23 -9.91; Si -3.46 -5.16 10.40; Si 6.80 2.00 -9.87; Si -7.31 1.25 10.37; Si -9.28 0.11 8.83"}, "run_times": ["relaxations with the learned potential PET-MAD, which propose the guest's sites, 3 runs (96 to 184 atoms): 169 to 477 s each on 16 vCPUs (AMD EPYC).", "r²SCAN relaxation, 3 runs (96 to 97 atoms): 111 to 229 s each on 8 vCPUs (AMD EPYC).", "r²SCAN single point, with a search for lower electronic states, in the DFT code, 2 runs (96 to 97 atoms): 536 to 578 s each on 8 vCPUs (AMD EPYC).", "PBEsol stresses of the perfect crystal, for its lattice, in the DFT code (3 atoms): 6 s on 16 vCPUs (AMD EPYC).", "PBEsol single point, with a search for lower electronic states, in the DFT code, 2 runs (96 to 97 atoms): 272 to 289 s each on 8 vCPUs (AMD EPYC).", "RPBE stresses of the perfect crystal, for its lattice, in the DFT code (3 atoms): 6 s on 16 vCPUs (AMD EPYC).", "RPBE single point, with a search for lower electronic states, in the DFT code, 2 runs (96 to 97 atoms): 237 to 294 s each on 8 vCPUs (AMD EPYC).", "r²SCAN relaxation, 8 runs (184 to 185 atoms): 505 to 924 s each on 16 vCPUs (AMD EPYC).", "r²SCAN single point, with a search for lower electronic states, in the DFT code (184 atoms): 2,604 s on 16 vCPUs (AMD EPYC).", "r²SCAN single point, with a search for lower electronic states, in the DFT code, 9 runs (184 to 185 atoms): 63 to 116 s each on one H200.", "PBEsol single point, with a search for lower electronic states, in the DFT code, 5 runs (184 to 185 atoms): 36 to 55 s each on one H200.", "RPBE single point, with a search for lower electronic states, in the DFT code, 5 runs (184 to 185 atoms): 37 to 60 s each on one H200.", "r²SCAN relaxation, 4 runs (184 to 185 atoms): 17 to 22 s each on one H200."]}